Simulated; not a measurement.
{"formula": "Sb2S3", "space_group": "P2_1/c", "property": "effective masses", "method": {"name": "r²SCAN+rVV10 without spin–orbit coupling or phonons, as the bare bands' conductivity masses, averaged over each edge's carriers at 300 K", "program": "The DFT code and BoltzTraP2 26.3.1", "known_error": "In our tests against HSE06 with spin–orbit coupling, r²SCAN's mean masses were 8% off for the electrons of 12 semiconductors and 13% off for the holes of nine, which were mostly too light."}, "notes": ["A carrier's mass is the harmonic mean over directions.", "The distance to the next band is the least at one k-point, among the states within 0.1 eV of the edge.", "Spin–orbit coupling on its heavy atoms can change the masses markedly.", "Coordinates of k are in the reciprocal axes of the conventional cell.", "The remaining notes are on the crystal's structure and ground state.", "The gap in r²SCAN+rVV10 is typically 20 to 30% too narrow, by our tests."], "caution": "The crystal's structure or ground state is in some doubt; see the notes after the results.", "structure": {"cell": {"a": 4.248, "b": 9.823, "c": 13.172, "beta": 108.32}, "sites": [["Sb", "4e", 0.1125, 0.1781, 0.4885], ["Sb", "4e", 0.3911, 0.1751, 0.7625], ["S", "4e", 0.0843, 0.6071, 0.6017], ["S", "4e", 0.3576, 0.1018, 0.348], ["S", "4e", 0.4101, 0.7072, 0.3767]], "relaxed_in": "r²SCAN+rVV10", "starting_structure": "a calculated one from the Open Quantum Materials Database"}, "values": {"electron_mass_mₑ": 0.96, "electron_masses_by_direction_mₑ": {"at 6° from the normal to the bc plane": 0.48, "along b": 1.6, "at 6° from c": 2.2}, "electron_mass_within_layers_mₑ": 0.79, "electron_density_of_states_mass_mₑ": 1.1, "effective_density_of_conduction_states_at_300_K_per_cm3": 2.9e+19, "conduction_bottom_at": "Γ", "distance_to_the_next_conduction_band_eV": 0.02, "hole_mass_mₑ": 1.0, "hole_masses_by_direction_mₑ": {"at 21° from [10−1]": 0.54, "along b": 1.4, "at 34° from [101]": 2.5}, "hole_mass_within_layers_mₑ": 0.89, "hole_density_of_states_mass_mₑ": 2.1, "effective_density_of_valence_states_at_300_K_per_cm3": 7.5e+19, "valence_top_at": "near k = (0.29, 0.02, −0.19)", "distance_to_the_next_valence_band_eV": 0.11}, "ground_state": {"method": "r²SCAN+rVV10", "program": "dft", "energy_above_hull_meV_per_atom": 34, "magnetic_order": "none"}, "notes_on_the_results": {"notes": ["The remaining notes are on the crystal's structure and ground state.", "The crystal lies 34 meV per atom above another structure of this formula, one from the Materials Project in space group Pnma, whose strongest bonds, judged by their lengths, form chains."]}, "run_times": {"this_property": ["r²SCAN+rVV10 single point with band energies, 6 runs (20 atoms, 20 k-points): from 13 s (bands at 40 k-points) to 40 s (bands at 320 k-points) on 16 vCPUs (AMD EPYC), summing to 3.0 min.", "r²SCAN+rVV10 single point with band energies (20 atoms, 20 k-points, bands at 1 k-point): 15 s on 4 vCPUs (AMD EPYC).", "BoltzTraP2, band interpolation and Boltzmann transport (20 atoms, 9 bands, 702 irreducible k-points): 22 s on 4 vCPUs (AMD EPYC).", "Together these used 50 vCPU-minutes."]}}